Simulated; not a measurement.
{"title": "Electromigration: the electrons' wind on Ru as it jumps into a vacancy of RuAl", "method": "Plane-wave PAW DFT, at 570 eV with a Fermi–Dirac smearing of 0.1 eV and no spin–orbit coupling, in a cell of 108 sites at the cold lattice. r²SCAN relaxed this named jump's ends, from shaken starts, and its path, by a nudged elastic band of five images that also tried three routes to the side, and searched its start and top for lower electronic states. Other routes through the crystal weren't searched here. On a spline through that band, and with no further relaxation, 11 images (half of them by symmetry) gave self-consistent Hamiltonians on 4×4×4 k-points, which the program projected on s, p and d orbitals on 2×2×2. The highest energy is that of a parabola through the top three. The wind is from our own script, and not from that program. It sets each Hamiltonian into the infinite crystal, solves for the scattered waves at the Fermi level (broadened by 0.06 eV) to all orders, fills them as a current would with one relaxation time for all, and sums their work on the atom and its yielding neighbours. Between images it interpolates the Hamiltonians by a cubic, and takes more points of that wherever the force peaks. PBEsol, RPBE and LAK take the same path, scaled to each one's own volume of the crystal, and start from the same spin state. This is a jump in the bulk, whereas atoms in a thin line mostly move along its boundaries and faces. LAK's energies aren't given.", "our tests": "From cells of 64 sites to ones of 108 or 125, r²SCAN's K changed by 1 to 11% for the own atoms of Al, Cu and Mo, by 9 µΩ·cm (over half of a value near zero) for Rh's, and by 40% for Ni in NiAl. From about 100 sites to twice as many, it changed by 7% for that jump and by 4% for one of Al in CuAl2. Twice as many images changed it by 2% or less for Mn in Cu and Nb in Al3Nb, by 3 and 12 µΩ·cm (17% and nearly all, of values near zero) for Ir in IrAl and Rh in RhSi, and by 6 to 48% for Co in Cu, Rh, Ir, W and Co2Si, whose electronic state seems to switch on the way. A band of 11 images changed it by at most 5% in five crooked jumps, and twice the broadening raised Mo's by 11%. On unrelaxed jumps in PBEsol, a rough second route through the program's own linear response gave the force at the top within about 15% in Cu and Al and 35% in Mo. The single relaxation time is untested, and matters most where electrons and holes nearly cancel.", "lab check": "This method missed its lab check. Against 14 firmly measured effective charges times resistivities, nearly all in noble or simple metals, the main method had the wrong sign in 1 (sodium, whose cold cell distorted), and erred by a factor of 1.7 on average, with a wrong sign counted as tenfold. Against 14 less certain ones it had the wrong sign in 4, and the factor was 3.3. In transition metals its sign was wrong in 3 of 4. Most measurements include the direct force, and laboratories differ severalfold. We found none for Ru, Mo, Rh, Ir, W or a compound.", "host": {"formula": "RuAl", "structure": "CsCl type", "space group": "Pm-3m (221)", "a, b and c in r²SCAN, Å": [2.984, 2.984, 2.984]}, "jump": {"sites": "from the Ru site to another", "length, Å": 2.98, "in units of a, b and c": [1.0, 0.0, 0.0], "its path, in r²SCAN": "With its copies this jump leads through the whole crystal."}, "result": {"about": "K is the current's work over the whole jump, divided by the jump's length, the charge e and the current density. It's negative where the atom is pushed along the electrons' flow, towards the anode, and K over the metal's resistivity is the wind's part of this jump's effective charge Z*. The field's direct force isn't in it. An element's measured Z* combines all the jumps that carry it through the crystal, and a solute's also has the flow of vacancies around it.", "the wind's coefficient K, in µΩ·cm, for a current along the jump": {"r²SCAN": -137, "PBEsol": -139, "RPBE": -140, "LAK": -143}, "K with the Fermi level 0.05 eV lower and higher, in r²SCAN": [-123, -152], "direction": "As calculated, with the current along the jump, the wind pushes it along the electrons' flow in each method, and their range is 4% of their mean. K's real sign may be the opposite, since this method often had the wrong sign against the few, uncertain measurements in transition metals.", "the size of its mean force at 10 MA/cm², in r²SCAN, eV/µm": 0.14, "the highest energy over the start, with no current, eV": {"r²SCAN": 2.03, "PBEsol": 2.19, "RPBE": 1.94}, "rates": {"about": "The common logarithm of (kT/h) exp(−E/kT), per second, for this jump once the vacancy is there, with the highest energy as E. The prefactor is assumed, so it may be a power of ten or two off. In our tests, larger cells changed such barriers by up to 7%, or by up to about 2.5 powers of ten at 105 °C.", "105 °C": {"r²SCAN": -14.2, "PBEsol": -16.3, "RPBE": -13.0}, "400 °C": {"r²SCAN": -2.1, "PBEsol": -3.2, "RPBE": -1.4}}}, "along the path, in r²SCAN": {"the atom's progress along the jump at each image, Å": [0.0, 0.21, 0.48, 0.81, 1.15, 1.49, 1.83, 2.17, 2.5, 2.77, 2.98], "energy at each image, eV": [0.0, 0.18, 0.67, 1.32, 1.84, 2.03, 1.84, 1.32, 0.67, 0.18, 0.0], "K in each stretch between images, µΩ·cm": [172, 7, -139, -266, -313, -314, -266, -139, 7, 172], "its nearest atoms in r²SCAN, Å": {"at the start": ["4 Al at 2.58", "4 Al at 2.59", "4 Ru at 2.97", "1 Ru at 2.98"], "at the top": ["4 Al at 2.38"]}, "the whole defect's resistivity, µΩ·cm per at.%": {"by our script, with Ziman's formula, along the jump": {"at the start": 7.2, "at the middle image": 15.1}, "at the start, as a mean over directions": {"by that formula": 7.2, "by the program's own solver, in r²SCAN": 6.02}}}, "series": ["The electrons' wind on the host atoms in conductors for wiring"], "structures, in r²SCAN": {"crystal": {"primitive vectors, Å": [[2.9836, 0.0, 0.0], [0.0, 2.9836, 0.0], [0.0, 0.0, 2.9836]], "atoms, Å": ["Ru 0 0 0", "Al 1.4918 1.4918 1.4918"], "supercell, in primitive vectors": [[3, 0, 3], [0, 3, 3], [0, -3, 3]]}, "the jump's two sites, Å": [[0.0, 0.0, 0.0], [2.9836, 0.0, 0.0]], "the atom and its nearest at the start, from its first site": ["Ru 0.001 0 0", "Al 1.488 1.493 1.494", "Al 1.488 -1.493 1.494", "Al 1.487 1.493 -1.495", "Al 1.488 -1.493 -1.495", "Al -1.491 -1.497 1.496", "Al -1.491 1.496 -1.497", "Al -1.491 1.497 1.496", "Al -1.491 -1.496 -1.497", "Ru 0.013 2.971 0", "Ru 0.013 -2.971 0", "Ru 0.011 0 2.972", "Ru 0.011 0 -2.972", "Ru -2.98 0 0"], "the atom and its nearest at the top, from its first site": ["Ru 1.492 0 0", "Al 1.491 1.683 1.685", "Al 1.492 1.683 -1.685", "Al 1.492 -1.683 -1.685", "Al 1.491 -1.683 1.685", "Ru 0.041 2.952 0", "Ru 0.038 0 -2.95", "Ru 0.041 -2.952 0", "Ru 2.942 2.952 0", "Ru 2.946 0 2.95", "Ru 2.942 -2.952 0", "Ru 0.038 0 2.952", "Ru 2.946 0 -2.952", "Al 4.43 -1.479 -1.477", "Al 4.429 1.479 -1.477", "Al -1.446 -1.479 1.477", "Al -1.446 1.479 1.477", "Al 4.431 1.48 1.479", "Al 4.431 -1.48 1.479", "Al -1.447 1.48 -1.479", "Al -1.447 -1.48 -1.479"]}, "run_times": ["r²SCAN relaxation of the perfect crystal (2 atoms): 7 s on 8 vCPUs (AMD EPYC).", "r²SCAN relaxations and nudged elastic band in the DFT code (107 atoms): 2,571 s on 16 vCPUs (AMD EPYC).", "r²SCAN single points along a jump, with their models in local orbitals, in the DFT code (107 atoms): 1,789 s on 32 vCPUs (Intel Xeon).", "PBEsol stresses of the perfect crystal, for its volume, in the DFT code (2 atoms): 9 s on 8 vCPUs (AMD EPYC).", "PBEsol single points along a jump, with their models in local orbitals, in the DFT code (107 atoms): 1,132 s on 32 vCPUs (Intel Xeon).", "RPBE stresses of the perfect crystal, for its volume, in the DFT code (2 atoms): 11 s on 8 vCPUs (AMD EPYC).", "RPBE single points along a jump, with their models in local orbitals, in the DFT code (107 atoms): 1,781 s on 32 vCPUs (Intel Xeon).", "LAK stresses of the perfect crystal, for its volume, in the DFT code (2 atoms): 10 s on 8 vCPUs (AMD EPYC).", "LAK single points along a jump, with their models in local orbitals, in the DFT code (107 atoms): 902 s on 32 vCPUs (Intel Xeon).", "r²SCAN residual resistivity in the DFT code (107 atoms): 85 s on 16 vCPUs (AMD EPYC)."]}